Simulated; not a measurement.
{"formula": "PbF2", "space_group": "Fm-3m", "property": "a first look at the mean thermal expansion and, from orthorhombic up, each axis's", "method": {"name": "quasi-harmonic phonons in a learned potential, starting from the crystal as relaxed in r²SCAN", "program": "the learned potential PET-OMat", "settings": {"potential": "PET-OMat"}, "run_in": "PET-OMat", "in_general": "The potential, not DFT, relaxes the crystal, whose phonons are calculated with it pulled and pushed. Grüneisen's relation gives the expansion, at the volume of 0 K. A potential's phonons can change erratically with strain. Which axis expands most is often wrong. The potential gives the forces and stresses. Our own scripts relax the crystal and take its compliance and force constants by finite differences, phonopy interpolates those, and the scripts sum over the modes."}, "structure": {"cell": {"a": 5.921}, "sites": [["Pb", "4a", 0, 0, 0], ["F", "8c", 0.25, 0.25, 0.25]], "relaxed_in": "r²SCAN", "starting_structure": "a measured one from the Crystallography Open Database"}, "values": {"mean_linear_thermal_expansion_at_300_K_by_a_learned_potential_in_10⁻⁶/K": null, "mean_linear_thermal_expansion_from_300_to_1000_K_by_a_learned_potential_in_10⁻⁶/K": null, "mean_Grüneisen_parameter_at_300_K_by_a_learned_potential": null, "thermal_pressure_coefficient_at_300_K_by_a_learned_potential_in_MPa/K": null, "Reuss_bulk_modulus_at_300_K_by_a_learned_potential_in_GPa": null, "heat_capacity_at_constant_pressure_at_300_K_by_a_learned_potential_in_J/(K·mol_of_atoms)": null, "thermal_expansion_along_a_at_300_K_by_a_learned_potential_in_10⁻⁶/K": null, "thermal_expansion_along_b_at_300_K_by_a_learned_potential_in_10⁻⁶/K": null, "thermal_expansion_along_c_at_300_K_by_a_learned_potential_in_10⁻⁶/K": null}, "notes_on_the_results": {"notes": ["Thermal expansion, quasi-harmonic to first order, in the learned potential PET-OMat, which learned PBE. The potential itself relaxed the crystal, to 17.95 Å³ per atom, and every value here is for that structure, which DFT didn't relax. The expansion isn't settled, since some modes change so steeply with strain that the approximation fails by 300 K, as it does near a soft mode or in a very anharmonic crystal. Taken at face value it gives a mean linear coefficient of 39.1 × 10⁻⁶/K. The numbers that follow may be far off, and aren't counted as results. The phonons are on a dense mesh, with the crystal pulled and pushed a little. It leaves out electrons, spins, defects, melting and other changes of phase, and any anharmonicity beyond the modes' shift with strain.", "At 300 K the mean linear coefficient is 39.1 × 10⁻⁶/K. The mean coefficient is 32.1 at 100 K, 37.7 at 200 K and 39.6 at 400 K. By 500 K its mean length has changed by over 1.7%, beyond which this first-order theory isn't trusted. At face value, and if the crystal stays solid, it gives an average of 39.9 from 300 to 1000 K, which isn't counted as a result. The modes and the stiffness are kept as at 0 K, so a real crystal's coefficient usually rises further when hot.", "At 300 K the coefficient is the mean Grüneisen parameter, 3.41, times the heat capacity, 2.18 J/(K cm³), over three times the bulk modulus, 63.4 GPa by Reuss's bound, all at the volume that zero-point motion gives at 0 K. The first two multiply to the thermal pressure coefficient, by which the pressure rises at fixed volume: 7.43 MPa/K.", "The lowest third of the modes, at 62 cm⁻¹ on average and with 85% of their kinetic energy on Pb, have a Grüneisen parameter of 4.84, and add 19.2 × 10⁻⁶/K to the mean coefficient. For the middle third (126 cm⁻¹, 86% on F) those are 3.45 and 13.4, and for the highest (230 cm⁻¹, 99% on F) 1.78 and 6.4.", "Zero-point motion changes the static crystal's volume by +0.94%, and warming to 300 K by a further +2.82%. That takes the bulk modulus from the static crystal's 66.3 GPa to 55.0. The heat capacity at 300 K is 23.8 J/(K·mol of atoms) at constant volume, and 26.6 at constant pressure."]}, "run_times": {"this_calculation": ["The learned potential PET-OMat, relaxation (3 atoms): 8 s on 4 vCPUs (AMD EPYC).", "The learned potential PET-OMat, relaxation, and quasi-harmonic phonons in supercells (3-atom unit cell): 26 s on 4 vCPUs (AMD EPYC).", "Together these used 2.3 vCPU-minutes."]}}